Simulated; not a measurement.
{"formula": "GaV3O8", "space_group": "Cm", "property": "electronic permittivity and Born charges", "method": {"name": "HSE06 perturbation theory, with the ions held, on the structure from r²SCAN+U (U = 1 eV on V), in its magnetic order", "program": "dft", "known_error": "In our tests of HSE06 on 15 magnetic insulators, beside four in which it gave no value or didn't finish, the electronic permittivity was typically 6% from the measured one, and no crystal's mean error was much over 10%, except in two compounds of Eu, whose values were 20 and 51% too high."}, "notes": ["The indices and the reflectance, at normal incidence, hold well below the gap and above the vibrations, and the polarisability is by Clausius and Mossotti's relation. A single permittivity is a mean over directions, and the single index and the reflectance follow from the mean electronic permittivity. The principal indices are listed lowest first, and the birefringence is their spread.", "Tensors have x along a and y in the plane of a and b, and a Born tensor is that of the atom at its site's listed position, with a row for each direction of the field. An element's sites are numbered in the structure's order.", "The remaining notes are on the crystal's structure and ground state.", "r²SCAN+U can choose the wrong magnetic order, or give one to a crystal that really has none.", "A U can give moments to a compound with one d electron that really has none, as it does the metal SrVO₃, and VO₂, whose ions really pair."], "caution": "Some of these results are doubtful; see the notes after them.", "structure": {"cell": {"a": 11.843, "b": 3.723, "c": 6.476, "beta": 106.94}, "sites": [["Ga", "2a", 0, 0, 0], ["V", "2a", 0.0915, 0, 0.5697], ["V", "2a", 0.3017, 0, 0.0346], ["V", "2a", 0.3971, 0, 0.6141], ["O", "2a", 0.0618, 0, 0.3034], ["O", "2a", 0.1511, 0, 0.9446], ["O", "2a", 0.2567, 0, 0.6487], ["O", "2a", 0.3378, 0, 0.3016], ["O", "2a", 0.4578, 0, 0.9492], ["O", "2a", 0.563, 0, 0.612], ["O", "2a", 0.8309, 0, 1.0017], ["O", "2a", 0.9412, 0, 0.6532]], "relaxed_in": "r²SCAN+U (U = 1 eV on V)", "starting_structure": "a calculated one from the Alexandria database"}, "values": {"electronic_permittivity": 5.55, "refractive_index": 2.36, "principal_refractive_indices": [2.27, 2.319, 2.473], "birefringence": 0.203, "reflectance_below_the_gap": 0.163, "electronic_polarisability_Å3_per_formula_unit": 19.6, "electronic_permittivity_tensor": [[6.11, 0, 0.02], [0, 5.38, 0], [0.02, 0, 5.15]], "born_charges_e": [{"site": "Ga", "mean": 3.83, "tensor": [[4.22, 0, -0.09], [0, 3.19, 0], [0.3, 0, 4.07]]}, {"site": "V1", "mean": 4.42, "tensor": [[3.81, 0, 0.33], [0, 4.88, 0], [-0.18, 0, 4.58]]}, {"site": "V2", "mean": 5.7, "tensor": [[4.45, 0, 0.12], [0, 7.47, 0], [0.52, 0, 5.19]]}, {"site": "V3", "mean": 5.11, "tensor": [[6.11, 0, -0.45], [0, 4.69, 0], [-0.58, 0, 4.54]]}, {"site": "O1", "mean": -1.98, "tensor": [[-1.03, 0, -0.37], [0, -0.97, 0], [0.06, 0, -3.93]]}, {"site": "O2", "mean": -2.36, "tensor": [[-4.14, 0, -0.9], [0, -0.98, 0], [-1.39, 0, -1.95]]}, {"site": "O3", "mean": -2.13, "tensor": [[-3.61, 0, 0.42], [0, -0.83, 0], [0.52, 0, -1.95]]}, {"site": "O4", "mean": -1.93, "tensor": [[-0.54, 0, 0.03], [0, -0.89, 0], [-0.04, 0, -4.35]]}, {"site": "O5", "mean": -2.45, "tensor": [[-2.34, 0, 0.25], [0, -2.51, 0], [0.29, 0, -2.5]]}, {"site": "O6", "mean": -2.77, "tensor": [[-3.04, 0, 0.05], [0, -4.14, 0], [-0.02, 0, -1.13]]}, {"site": "O7", "mean": -2.8, "tensor": [[-1.46, 0, 0.22], [0, -5.96, 0], [0.24, 0, -0.99]]}, {"site": "O8", "mean": -2.66, "tensor": [[-2.43, 0, 0.4], [0, -3.96, 0], [0.28, 0, -1.58]]}]}, "ground_state": {"method": "r²SCAN+U", "program": "dft", "energy_above_hull_meV_per_atom": 29, "magnetic_order": "ferromagnetic", "kind_of_order_is_decided_in_this_method": false}, "notes_on_the_results": {"notes": ["For one entry of the Born tensor of the site O3, PBEsol+U, on its own structure, gives −0.35 e and HSE06 gives −3.61 e. So large a difference is rare in our runs, and either calculation's Born charges may be far off, as may any figure that rests on them.", "Where the gap without exact exchange is narrow or closed, as it is here, HSE06's electronic permittivity can be far off.", "The structure's stability wasn't tested in HSE06. In PBEsol+U a vibration at Γ is imaginary, at 45i cm⁻¹.", "The remaining notes are on the crystal's structure and ground state.", "Another structure of this formula, one from Alexandria in space group Cm too, with much the same sites, lies 5 meV per atom below the crystal.", "The magnetic order is undecided, since the lowest states are too close to rank with confidence."]}, "run_times": {"this_property": ["HSE06 single point (12 atoms, 72 k-points, spin-polarised): 3.0 min on 16 vCPUs (Intel Xeon).", "HSE06 DFPT permittivity and Born charges with their ground state (12 atoms, 72 k-points, spin-polarised): 50 min on 16 vCPUs (Intel Xeon).", "Together these used 14 vCPU-hours."]}}